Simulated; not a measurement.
{"series": "The ions of MH2Cl3, in the gas", "what_changes": "the central atom, M", "about": "These values are gathered from the members' own records, and the series may have further members that aren't given here. A pair of members is compared in the methods that have both. The methods disagree on it if two put it in opposite orders, each by more than any stated margin, and it's otherwise too close to tell if one is within that margin. Signs are counted likewise. A percentage is null where the mean size is within the margin. Agreement between methods doesn't show that they're right.", "quantities": [{"quantity": "the vertical ionisation energy, in eV", "methods_and_checks": ["Single points in PySCF, in a triple-zeta basis with diffuse functions (quadruple zeta for CCSD(T)), on ωB97X-D3(BJ) structures, with a shared spin–orbit shift and, unless the value is vertical, zero-point energy. A member may never have been made. The check that follows covers only the members that are marked as within it. On 24 measured vertical ionisation energies of transition metals' compounds (d⁰ and d¹⁰ halides and oxides, metallocenes and two carbonyls), ωB97M-V is off by a mean of 0.22 eV (2.3%), which passes the limit of 5% that was set beforehand, as do its trends."], "members": [{"member": "TaH2Cl3", "ωB97M-V": 10.72, "PBE0-D3(BJ)": 10.45, "r²SCAN-D4": 10.25, "B2GP-PLYP-D3(BJ)": 10.59, "CCSD(T)": 10.69}, {"member": "MoH2Cl3", "ωB97M-V": 9.14, "PBE0-D3(BJ)": 9.01, "r²SCAN-D4": 8.78, "B2GP-PLYP-D3(BJ)": 8.81, "CCSD(T)": 8.93}, {"member": "WH2Cl3", "note": "WH2Cl3 keeps 1 imaginary mode, of up to 92i cm⁻¹, which pushing the atoms that way didn't remove.", "ωB97M-V": 8.55, "PBE0-D3(BJ)": 8.42, "r²SCAN-D4": 8.25, "B2GP-PLYP-D3(BJ)": 8.28, "CCSD(T)": 8.38}], "agreement": {"margin": 0.05, "all methods": {"on_each_member's_sign": {"agree": 3, "disagree": 0}, "on_each_pair's_order": {"agree": 3, "disagree": 0}}, "PBE0-D3(BJ) against ωB97M-V": {"on_each_member's_sign": {"agree": 3, "disagree": 0}, "on_each_pair's_order": {"agree": 3, "disagree": 0}, "mean_difference": -0.177, "mean_absolute_difference_as_percent_of_the_mean_size": 1.9, "mean_absolute_difference_in_changes_between_members_as_percent_of_their_mean_size": 6.5}, "r²SCAN-D4 against ωB97M-V": {"on_each_member's_sign": {"agree": 3, "disagree": 0}, "on_each_pair's_order": {"agree": 3, "disagree": 0}, "mean_difference": -0.377, "mean_absolute_difference_as_percent_of_the_mean_size": 4.0, "mean_absolute_difference_in_changes_between_members_as_percent_of_their_mean_size": 7.8}, "B2GP-PLYP-D3(BJ) against ωB97M-V": {"on_each_member's_sign": {"agree": 3, "disagree": 0}, "on_each_pair's_order": {"agree": 3, "disagree": 0}, "mean_difference": -0.243, "mean_absolute_difference_as_percent_of_the_mean_size": 2.6, "mean_absolute_difference_in_changes_between_members_as_percent_of_their_mean_size": 9.2}, "CCSD(T) against ωB97M-V": {"on_each_member's_sign": {"agree": 3, "disagree": 0}, "on_each_pair's_order": {"agree": 3, "disagree": 0}, "mean_difference": -0.137, "mean_absolute_difference_as_percent_of_the_mean_size": 1.4, "mean_absolute_difference_in_changes_between_members_as_percent_of_their_mean_size": 8.3}}}, {"quantity": "the adiabatic ionisation energy, in eV", "methods_and_checks": ["Single points in PySCF, in a triple-zeta basis with diffuse functions (quadruple zeta for CCSD(T)), on ωB97X-D3(BJ) structures, with a shared spin–orbit shift and, unless the value is vertical, zero-point energy. A member may never have been made. Each ion has the lowest form that any start reached. Other isomers weren't searched for, and may lie lower. The check that follows covers only the members that are marked as within it. On 23 measured adiabatic ionisation energies of transition metals' compounds (small oxides, carbonyls, Cp compounds and three monofluorides), ωB97M-V is off by a mean of 0.22 eV (2.9%), which passes the limit of 5% that was set beforehand, as do its trends."], "members": [{"member": "TaH2Cl3", "note": "TaH2Cl3⁺ has 1 new H–H contact at a bonding distance (0.77 Å). So this value isn't comparable with an intact ion's.", "ωB97M-V": 8.45, "PBE0-D3(BJ)": 8.42, "r²SCAN-D4": 8.39, "B2GP-PLYP-D3(BJ)": 8.4, "CCSD(T)": 8.47}, {"member": "MoH2Cl3", "note": "MoH2Cl3⁺ has 1 new H–H contact at a bonding distance (0.80 Å). So this value isn't comparable with an intact ion's.", "ωB97M-V": 8.44, "PBE0-D3(BJ)": 8.36, "r²SCAN-D4": 8.33, "B2GP-PLYP-D3(BJ)": 8.35, "CCSD(T)": 8.47}, {"member": "WH2Cl3", "note": "WH2Cl3 keeps 1 imaginary mode, of up to 92i cm⁻¹, which pushing the atoms that way didn't remove.", "ωB97M-V": 8.33, "PBE0-D3(BJ)": 8.2, "r²SCAN-D4": 8.07, "B2GP-PLYP-D3(BJ)": 8.11, "CCSD(T)": 8.23}], "agreement": {"margin": 0.05, "all methods": {"on_each_member's_sign": {"agree": 3, "disagree": 0}, "on_each_pair's_order": {"agree": 2, "disagree": 0, "too_close_to_tell": 1}}, "PBE0-D3(BJ) against ωB97M-V": {"on_each_member's_sign": {"agree": 3, "disagree": 0}, "on_each_pair's_order": {"agree": 2, "disagree": 0, "too_close_to_tell": 1}, "mean_difference": -0.08, "mean_absolute_difference_as_percent_of_the_mean_size": 1.0, "mean_absolute_difference_in_changes_between_members_as_percent_of_their_mean_size": 83.3}, "r²SCAN-D4 against ωB97M-V": {"on_each_member's_sign": {"agree": 3, "disagree": 0}, "on_each_pair's_order": {"agree": 2, "disagree": 0, "too_close_to_tell": 1}, "mean_difference": -0.143, "mean_absolute_difference_as_percent_of_the_mean_size": 1.7, "mean_absolute_difference_in_changes_between_members_as_percent_of_their_mean_size": 166.7}, "B2GP-PLYP-D3(BJ) against ωB97M-V": {"on_each_member's_sign": {"agree": 3, "disagree": 0}, "on_each_pair's_order": {"agree": 2, "disagree": 0, "too_close_to_tell": 1}, "mean_difference": -0.12, "mean_absolute_difference_as_percent_of_the_mean_size": 1.4, "mean_absolute_difference_in_changes_between_members_as_percent_of_their_mean_size": 141.7}, "CCSD(T) against ωB97M-V": {"on_each_member's_sign": {"agree": 3, "disagree": 0}, "on_each_pair's_order": {"agree": 2, "disagree": 0, "too_close_to_tell": 1}, "mean_difference": -0.0167, "mean_absolute_difference_as_percent_of_the_mean_size": 0.6, "mean_absolute_difference_in_changes_between_members_as_percent_of_their_mean_size": 108.3}}}, {"quantity": "the adiabatic electron affinity, in eV", "methods_and_checks": ["Single points in PySCF, in a triple-zeta basis with diffuse functions (quadruple zeta for CCSD(T)), on ωB97X-D3(BJ) structures, with a shared spin–orbit shift and, unless the value is vertical, zero-point energy. A member may never have been made. Each ion has the lowest form that any start reached. Other isomers weren't searched for, and may lie lower. The check that follows covers only the members that are marked as within it. On 36 measured adiabatic electron affinities of transition metals' compounds (mostly oxides and carbonyls, with only two halides), ωB97M-V is off by a mean of 0.20 eV (9.8%), which passes the limit of 12% that was set beforehand, as do its trends."], "members": [{"member": "TaH2Cl3", "ωB97M-V": 1.94, "PBE0-D3(BJ)": 1.77, "r²SCAN-D4": 1.66, "B2GP-PLYP-D3(BJ)": 1.74, "CCSD(T)": 1.83}, {"member": "MoH2Cl3", "ωB97M-V": 2.7, "PBE0-D3(BJ)": 2.56, "r²SCAN-D4": 2.51, "B2GP-PLYP-D3(BJ)": 2.54, "CCSD(T)": 2.65}, {"member": "WH2Cl3", "note": "WH2Cl3 keeps 1 imaginary mode, of up to 92i cm⁻¹, which pushing the atoms that way didn't remove.", "ωB97M-V": 2.38, "PBE0-D3(BJ)": 2.2, "r²SCAN-D4": 2.15, "B2GP-PLYP-D3(BJ)": 2.19, "CCSD(T)": 2.29}], "agreement": {"margin": 0.05, "all methods": {"on_each_member's_sign": {"agree": 3, "disagree": 0}, "on_each_pair's_order": {"agree": 3, "disagree": 0}}, "PBE0-D3(BJ) against ωB97M-V": {"on_each_member's_sign": {"agree": 3, "disagree": 0}, "on_each_pair's_order": {"agree": 3, "disagree": 0}, "mean_difference": -0.163, "mean_absolute_difference_as_percent_of_the_mean_size": 7.0, "mean_absolute_difference_in_changes_between_members_as_percent_of_their_mean_size": 5.3}, "r²SCAN-D4 against ωB97M-V": {"on_each_member's_sign": {"agree": 3, "disagree": 0}, "on_each_pair's_order": {"agree": 3, "disagree": 0}, "mean_difference": -0.233, "mean_absolute_difference_as_percent_of_the_mean_size": 10.0, "mean_absolute_difference_in_changes_between_members_as_percent_of_their_mean_size": 11.8}, "B2GP-PLYP-D3(BJ) against ωB97M-V": {"on_each_member's_sign": {"agree": 3, "disagree": 0}, "on_each_pair's_order": {"agree": 3, "disagree": 0}, "mean_difference": -0.183, "mean_absolute_difference_as_percent_of_the_mean_size": 7.8, "mean_absolute_difference_in_changes_between_members_as_percent_of_their_mean_size": 5.3}, "CCSD(T) against ωB97M-V": {"on_each_member's_sign": {"agree": 3, "disagree": 0}, "on_each_pair's_order": {"agree": 3, "disagree": 0}, "mean_difference": -0.0833, "mean_absolute_difference_as_percent_of_the_mean_size": 3.6, "mean_absolute_difference_in_changes_between_members_as_percent_of_their_mean_size": 7.9}}}, {"quantity": "the peak of the total cross section for ionisation by electrons, in Å²", "methods_and_checks": ["The binary-encounter-Bethe (BEB) model, on PySCF's Hartree–Fock orbitals with its threshold moved to DFT's ionisation energy, or on G₀W₀'s levels from ωB97X-D3(BJ). Both have core potentials beyond Ne. On 1 measured peak cross section of a transition metal's compound, BEB on Hartree–Fock's levels is off by 0.30 Å² (2.0%), but that is too few to judge."], "members": [{"member": "TaH2Cl3", "BEB on Hartree–Fock's levels": 13.6, "BEB on G₀W₀'s levels": 15.5}, {"member": "MoH2Cl3", "BEB on Hartree–Fock's levels": 14.0, "BEB on G₀W₀'s levels": 16.2}, {"member": "WH2Cl3", "note": "WH2Cl3 keeps 1 imaginary mode, of up to 92i cm⁻¹, which pushing the atoms that way didn't remove.", "BEB on Hartree–Fock's levels": 14.1, "BEB on G₀W₀'s levels": 16.3}], "agreement": {"BEB on G₀W₀'s levels against BEB on Hartree–Fock's levels": {"on_each_member's_sign": {"agree": 3, "disagree": 0}, "on_each_pair's_order": {"agree": 3, "disagree": 0}, "mean_difference": 2.1, "mean_absolute_difference_as_percent_of_the_mean_size": 15.1, "mean_absolute_difference_in_changes_between_members_as_percent_of_their_mean_size": 60.0}}}, {"quantity": "the mean static electronic polarisability, in Å³", "methods_and_checks": ["ωB97M-V without its VV10 term, in PySCF, with all electrons in x2c-TZVPPall and diffuse functions. The polarisability is the electronic part alone, from the dipole in small static fields. The check that follows covers only the members that are marked as within it. On 16 measured polarisabilities (of hydrides, halides, three metallocenes and OsO4), ωB97M-V is off by a mean of 0.31 Å³ (3.6%), which passes the limit of 6% that was set beforehand, as do its trends."], "members": [{"member": "TaH2Cl3", "ωB97M-V": 13.2}, {"member": "MoH2Cl3", "ωB97M-V": 13.1}, {"member": "WH2Cl3", "note": "WH2Cl3 keeps 1 imaginary mode, of up to 92i cm⁻¹, which pushing the atoms that way didn't remove.", "ωB97M-V": 13.1}]}]}